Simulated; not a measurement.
{"formula": "LiAsSeS", "space_group": "Pm", "property": "refractive index and optical absorption", "method": {"name": "r²SCAN by independent particles, moved to HSE06's gap, without excitons, local fields, phonons or spin–orbit coupling", "program": "dft", "known_error": "In our tests on 54 crystals with direct gaps over 1.2 eV, it missed the refractive index measured below the gap by 3% on average, while Abbe numbers were about a quarter too high, and absorption near the edge was often only half the measured."}, "notes": ["Coordinates of k are in the reciprocal axes of the conventional cell."], "caution": "Some of these results are doubtful; see the notes after them.", "values": {"refractive_index_at_long_wavelengths": 4.16, "electronic_permittivity": 17.3, "refractive_index_at_589_nm": 3.48, "refractive_index_at_589_nm_by_polarisation": {"along b": 3.67, "at 38° from c": 3.13, "at 42° from a": 3.88}, "birefringence_at_long_wavelengths": 2.45, "birefringence_at_589_nm": 0.755, "abbe_number": null, "onset_of_direct_absorption_at_1_per_μm_eV": 0.56, "onset_above_band_gap_eV": 0.03, "onset_of_direct_absorption_at_10_per_μm_eV": 0.88, "direct_absorption_at_589_nm_per_μm": 53, "efficiency_of_an_ideal_solar_cell_0.5_μm_thick_by_direct_absorption_percent": 15.6}, "structure": {"cell": {"a": 3.928, "b": 3.754, "c": 5.674, "beta": 94.22}, "sites": [["Li", "1a", 0, 0, 0], ["As", "1b", 0.4554, 0.5, 0.5791], ["Se", "1a", 0.0362, 0, 0.4866], ["S", "1b", 0.5116, 0.5, 0.9644]], "relaxed_in": "r²SCAN", "starting_structure": "a guess, made by putting other elements into another crystal's structure, and relaxing or resizing it with learned potentials"}, "ground_state": {"method": "r²SCAN", "program": "dft", "energy_above_hull_meV_per_atom": 0, "magnetic_order": "none"}, "notes_on_the_results": {"notes": ["Every transition is moved up by 0.11 eV, which makes the least direct gap 0.55 eV, as in HSE06. The band gap in HSE06 is 0.53 eV, and without phonons nothing is absorbed between the two.", "The transition across r²SCAN's least direct gap, at a point near k = (0.5, 0.04, −0.5), is allowed: its Kane energy 2|p|²/m is 3.49 eV, as a mean over polarisations.", "Some polarisation reaches 1 per μm at 0.55 eV, and at 1.66 eV all of them do, a spread of 1.11 eV. The first polarisation lies along b and the last along c, 90° apart.", "Up to 8 eV, the mean ε₂, smoothed by 0.1 eV, has peaks of 17 at 2.0 eV, 7.9 at 3.5 eV, 6.7 at 5.5 eV and 7.6 at 7.6 eV.", "Light of 589 nm lies above the direct gap, so the index there is the real part of a complex one, which we haven't tested and which can change fast with the wavelength. The mean index doesn't rise from 656 nm to 486, where it is 4.08 and 2.14, so it has no Abbe number.", "Sunlight (AM1.5G) offers 66.0 mA/cm² above the band gap of 0.53 eV, of which a film 500 nm thick on a mirror, with no reflection at its front, absorbs 64.1. With only the radiative loss of a perfect absorber with that gap, a film's efficiency would be 15.6%.", "Spin–orbit coupling, which is left out, narrows the least direct gap by 0.15 eV, and may move the onsets by as much.", "The onsets share the error of HSE06's gap. In our tests on 27 semiconductors to which it gave under 1 eV, HSE06 missed the measured gap by 0.2 eV on average.", "The remaining notes are on the crystal's structure and ground state.", "In r²SCAN, a gap as narrow as this crystal's is often half the real one, or less."]}, "run_times": {"this_property": ["HSE06 single point with band energies (4 atoms, 168 k-points, bands at 7 k-points): 14 s on 16 vCPUs (Intel Xeon).", "r²SCAN single point with independent-particle optics (4 atoms, 360 k-points, 180-point k-mesh for the optics, 37 bands, k·p interpolation between the k-points): 42 s on 4 vCPUs (Intel Xeon).", "r²SCAN single point with independent-particle optics (4 atoms, 360 k-points, 1 k-point for the optics, 6 empty bands): 14 s on 4 vCPUs (Intel Xeon).", "Together these used 7.5 vCPU-minutes."]}}